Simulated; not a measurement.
{"formula": "Zn2Si2SbAs3", "space_group": "C2", "property": "point defect", "of": {"defect": "Tb on Zn's site"}, "method": {"name": "HSE06 supercell at one k-point, with the atoms held where r²SCAN left them after a search in PBEsol, and corrected for its size, with the 4f electrons of Tb held in the core, as many as Tb³⁺ has", "program": "VASP 6.6.1, with our DFT code for the band gap and the permittivities, and pydefect 0.10.1 for the correction", "known_error": "This sort of defect wasn't checked systematically, but donors' levels deeper than 0.1 eV were 0.3 eV from measured ones on average, and anion vacancies' 0.5 eV; any level at which the 4f shell of Tb gains or loses an electron is missing, and so is any charge that needs one."}, "notes": ["Charges from +1 to −3 were calculated, in a supercell of 48 atoms whose images lie 10.6 Å apart. There, at one mean-value k-point, away from Γ, VASP relaxed 20 defect structures with PBEsol, and then, with r²SCAN, the best at each charge that the defect held. A relaxation stops, often at its first step in the second functional, once it is predicted to gain under 4 meV more in the first or 8 meV in the second, and that gain is counted. One that runs out of steps may have up to 50 meV left. The size correction (after Kumagai and Oba) uses a static permittivity of 13.1 to 13.9 by axis.", "The 4f electrons of Tb are held in the core, so any band edge, level or trapping that they would bring is left out.", "Only the nearest neighbours are listed, so longer bonds may be left out."], "caution": "Some of these results are doubtful; see the notes after them.", "values": {"host_band_gap_eV": 1.38, "stable_charges": [1, 0, -1], "transition_levels": [{"charges": "+1/0", "above_valence_band_eV": 1.27, "below_conduction_band_eV": 0.11}, {"charges": "0/-1", "above_valence_band_eV": 1.35, "below_conduction_band_eV": 0.03}]}, "structure": {"cell": {"a": 12.498, "b": 5.71, "c": 5.738, "beta": 116.67}, "sites": [["Zn", "4c", 0.1306, 0, 0.8673], ["Si", "4c", 0.1291, 0.5255, 0.3906], ["Sb", "2a", 0, 0.2702, 0], ["As", "2b", 0, 0.755, 0.5], ["As", "4c", 0.2499, 0.2658, 0.7359]], "relaxed_in": "r²SCAN", "starting_structure": "a calculated one, made by putting other elements into a structure from the Materials Project or the Crystallography Open Database and relaxing it with the learned potential PET-OMat"}, "ground_state": {"method": "r²SCAN", "program": "our DFT code", "energy_above_hull_meV_per_atom": 32, "magnetic_order": "none"}, "notes_on_the_results": {"notes": ["VASP then ran HSE06 on three of the defect's structures and on the perfect cell, with the atoms held. Those are the states that were stable in r²SCAN or might become so, and the hybrid hasn't tested any other charge. The valence-band top is the perfect cell's highest level, moved by r²SCAN's step from its k-point to the true top, and the gap of 1.4 eV is HSE06's by our DFT code. These values leave out spin–orbit coupling, which narrows the ground state's gap by 0.09 eV.", "As the Fermi level rises through the gap, the defect's charge goes from +1 to 0, then −1. (+1/0) lies 1.27 eV above the valence-band top and 0.11 eV below the conduction-band bottom. (0/−1) lies 1.35 eV above the valence-band top and 0.03 eV below the conduction-band bottom.", "Counting from the valence-band top, the study from r²SCAN's energies, in the same gap, has (+1/0) at 1.16 eV; (0/−1) at 1.34 eV.", "At a charge of +1, it has 3 As at 2.71 to 2.74 Å, 1 Zn at 3.20 Å, 2 Si at 3.24 Å and 1 Sb at 3.26 Å, where Zn had 3 As at 2.44 to 2.48 Å and 1 Sb at 2.60 Å, and lies 1.0 Å off the site. At a charge of 0, with one unpaired electron and 47% of the atoms' spin on one Tb and one As, it has 3 As at 2.73 to 2.77 Å, 2 Si at 2.95 to 3.32 Å, 1 Zn at 3.24 Å and 1 Sb at 3.25 Å, where Zn had 3 As at 2.44 to 2.48 Å and 1 Sb at 2.60 Å, and lies 1.0 Å off the site. At a charge of −1, it has 3 As at 2.72 to 2.83 Å, 1 Si at 2.85 Å and 1 Sb at 3.17 Å, where Zn had 3 As at 2.44 to 2.48 Å and 1 Sb at 2.60 Å, and lies 0.8 Å off the site.", "The charge 0 is stable by only 0.04 eV, which is within this method's error, so it may not be stable at all. The level (0/−1) lies so near the conduction-band bottom that the charge −1 may not be stable.", "The remaining notes are on the crystal's structure and ground state.", "Without spin–orbit coupling, a narrow gap in r²SCAN of a compound of Sb, Te, Hg or Tl can be too wide as well as too narrow."]}, "run_times": {"this_property": ["Our DFT code, r²SCAN single point (8 atoms, 48 k-points): 6 s on 4 vCPUs (AMD EPYC 9R45).", "Our DFT code, HSE06 single point with band energies (8 atoms, 75 k-points, bands at 2 k-points): 1.7 min on 16 vCPUs (AMD EPYC).", "Our DFT code, r²SCAN single point with band energies (8 atoms, 5×5×5 k-mesh, bands at 4 k-points): 13 s on 4 vCPUs (Intel Xeon 6975P-C).", "Our DFT code, r²SCAN DFPT Γ-point phonons, permittivity and Born charges with their ground state (8 atoms, 128 k-points, 432-point k-mesh for the density and further k-points of its own for the field's response): 4.8 min on 16 vCPUs (AMD EPYC).", "pydefect, finite-size charge corrections, 23 runs: 2 to 3 s each on 4 vCPUs (AMD EPYC), summing to 64 s.", "Its runs, timed or not, include those on the perfect crystal, and the semilocal search for the defect's structures."]}}